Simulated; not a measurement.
{"formula": "CaCu3Ti4O12", "space_group": "Im-3", "property": "electric field gradients and quadrupole couplings", "method": {"name": "r²SCAN", "program": "dft", "known_error": "In our tests on 74 crystals, none a known magnet or with a U, 83 quadrupole couplings lay typically 10% from the measured ones, but small ones can be far off, and in four salts with nearly degenerate d orbitals Fe's Mössbauer splittings were mostly 1.6 to 3 times too large."}, "notes": ["The gradients are for atoms at rest. Vzz is the tensor's principal value of largest size. A coupling is the size of eQVzz/h, for the isotope's tabulated quadrupole moment Q (Stone, IAEA, INDC(NDS)-0833, 2021).", "The gradients are those of the magnetic state, whose order, uneven filling of the orbitals or slight distortion can give a site a gradient or an asymmetry that the structure's symmetry forbids. Where it makes a site's atoms differ, the largest is given. An NQR line leaves out the hyperfine field of that order, which would split it.", "The remaining notes are on the crystal's structure and ground state.", "r²SCAN can choose the wrong magnetic order, or give one to a crystal that really has none."], "caution": "Some of these results are doubtful; see the notes after them.", "values": {"sites": {"Ca": {"Vzz_1e21_V_per_m2": 0.0}, "Cu": {"Vzz_1e21_V_per_m2": -9.53, "asymmetry": 0.1, "Vzz_axis": "along ⟨100⟩", "isotope": "63Cu", "quadrupole_coupling_size_MHz": 50.7, "highest_NQR_line_MHz": 25.4}, "Ti": {"Vzz_1e21_V_per_m2": -0.72, "asymmetry": 0.0, "isotope": "49Ti", "quadrupole_coupling_size_MHz": 4.27, "highest_NQR_line_MHz": 0.916}, "O": {"Vzz_1e21_V_per_m2": 3.42, "asymmetry": 0.93, "isotope": "17O", "quadrupole_coupling_size_MHz": 2.11, "highest_NQR_line_MHz": 0.566}}}, "structure": {"cell": {"a": 7.387}, "sites": [["Ca", "2a", 0, 0, 0], ["Cu", "6b", 0, 0.5, 0.5], ["Ti", "8c", 0.25, 0.25, 0.25], ["O", "24g", 0, 0.1777, 0.3032]], "relaxed_in": "r²SCAN", "starting_structure": "a measured one from the Crystallography Open Database"}, "ground_state": {"method": "r²SCAN", "program": "dft", "energy_above_hull_meV_per_atom": 11, "magnetic_order": "antiferromagnetic"}, "notes_on_the_results": {"notes": ["By Löwdin's projections, Cu's d orbitals hold 9.29 electrons, and dxy + dx²−y² − (dxz + dyz)/2 − dz² is −0.60, with z along the axis of Vzz. These counts move charge from anions to cations, so they compare only between sites with like neighbours, and to about 0.03 electron. A positive imbalance makes Vzz more positive, but uneven p orbitals, which aren't counted, often outweigh it.", "Where the asymmetry is near 1, Vzz's sign and axis say little.", "The remaining notes are on the crystal's structure and ground state.", "Without a U, the gap in r²SCAN of a compound with moments on an open d shell can be several times too narrow."]}, "run_times": {"this_property": ["r²SCAN single point with electric field gradients (40 atoms, 108 k-points, spin-polarised): 17 s on 16 vCPUs (AMD EPYC).", "r²SCAN single point (40 atoms, 108 k-points, spin-polarised): 72 s on 16 vCPUs (Intel Xeon).", "Together these used 24 vCPU-minutes."]}}